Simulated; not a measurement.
{"formula": "Rb2CaNiBr6", "space_group": "Fm-3m", "property": "relaxed structure and formation energy", "method": {"name": "r²SCAN+U+rVV10 (U = 2.4 eV on Ni)", "program": "dft", "known_error": "On oxides and halides with a U in our tests, it missed measured formation enthalpies by 0.03 eV per atom and volumes by 2% on average. Its competing phases and elements may have used any of our builds. Put on one zero, their energies agreed within 0.13 meV per atom in nine of ten, but about one magnetic run in fifty ended in another state."}, "notes": ["A learned potential took the relaxation's first steps, and DFT finished it. No distortion of lower symmetry was looked for, except any that an order of spins or orbitals brings, so the crystal may be unstable against one.", "The hull is built from a list of measured and predicted phases of these elements, in the same method. Most of those were relaxed by a learned potential and then loosely by DFT, which in a few left the potential's cell as it was.", "The energies of the metals with a U, and of O₂, F₂ and Cl₂, each have a shift that is fitted to measured formation enthalpies.", "The formation energy is relative to bcc Rb, fcc Ca, Ni's fitted energy and solid Br₂.", "Our list of phases has no other structure of this formula, so none was compared.", "Its gap is called direct or indirect in the zone of the magnetic cell, which is twice as large as the crystal's primitive cell and folds its bands.", "In our tests on five chlorides and bromides, the gap in r²SCAN with a U was up to 1.5 eV too narrow.", "r²SCAN+U+rVV10 can choose the wrong magnetic order, or give one to a crystal that really has none."], "values": {"formation_energy_eV_per_atom": -1.671, "energy_above_hull_meV_per_atom": 46, "band_gap_eV": 2.54, "gap_is_direct": false, "least_direct_gap_eV": 2.57, "density_g_per_cm3": 4.02, "volume_Å3_per_atom": 30.98, "magnetic_order": "antiferromagnetic", "kind_of_order_is_decided_in_this_method": true, "net_moment_μB_per_formula_unit": 0.0, "dimensions_of_bonding": 3, "is_polar": false, "nearest_neighbours_Å": {"Ni–Br": 2.55, "Ca–Br": 2.82, "Rb–Br": 3.8}, "neighbours": {"Rb": "12 Br at 3.80 Å [RbBr₁₂ cuboctahedron]", "Ca": "6 Br at 2.82 Å [CaBr₆ octahedron]", "Ni": "6 Br at 2.55 Å [NiBr₆ octahedron]", "Br": "1 Ni at 2.55 Å, 1 Ca at 2.82 Å and 4 Rb at 3.80 Å"}, "lowest_mixture_of_other_formulas": [{"formula": "RbCaBr3", "space_group": "Cmcm", "share_of_atoms": 0.5, "formation_energy_eV_per_atom": -2.219, "structure_is_by_analogy": true}, {"formula": "RbNiBr3", "space_group": "P6_3/mmc", "share_of_atoms": 0.5, "formation_energy_eV_per_atom": -1.217, "structure_is_from": "the Materials Project"}], "energy_above_that_mixture_meV_per_atom": 46}, "structure": {"cell": {"a": 10.741}, "sites": [["Rb", "8c", 0.25, 0.25, 0.25], ["Ca", "4a", 0, 0, 0], ["Ni", "4b", 0.5, 0.5, 0.5], ["Br", "24e", 0.2623, 0, 0]], "relaxed_in": "r²SCAN+U+rVV10 (U = 2.4 eV on Ni)", "before_relaxation": {"source": "a calculated one from the Alexandria database", "space_group": "Fm-3m", "cell": {"a": 10.89}, "sites": [["Rb", "8c", 0.25, 0.25, 0.25], ["Ca", "4a", 0, 0, 0], ["Ni", "4b", 0.5, 0.5, 0.5], ["Br", "24e", 0.2638, 0, 0]]}}, "notes_on_the_results": {"notes": ["Through its 6 Br, Ca shares corners with 6 Ni. Through its 6 Br, Ni shares corners with 6 Ca. That count leaves out Rb.", "Occupations of the d shells' natural orbitals, out of 1 for each spin, with U = 2.4 eV on Ni: Ni, majority 1.00 × 5 and minority 1.00 × 3, 0.18 × 2."]}, "run_times": {"relaxation_and_ground_state": ["The learned potential PET-OMat, first guess at the structure, which DFT may not use (10 atoms): 5 s on 4 vCPUs (Intel Xeon).", "r²SCAN+U+rVV10 single point, 8 runs: from 5 s (10 atoms, 3×3×3 k-mesh, light settings) to 23 s (20 atoms, 16 k-points, spin-polarised, light settings) on 4 vCPUs (Intel Xeon), summing to 1.9 min.", "r²SCAN+U+rVV10 single point (20 atoms, 64 k-points, spin-polarised): 14 s on 16 vCPUs (Intel Xeon).", "r²SCAN+U+rVV10 relaxation (10 atoms, 3×3×3 k-mesh, spin-polarised, 4 steps): 18 s on 4 vCPUs (Intel Xeon).", "r²SCAN+U+rVV10 single point (20 atoms, 64 k-points, spin-polarised): 47 s on 16 vCPUs (AMD EPYC).", "r²SCAN+U+rVV10 single point with band energies, 3 runs (20 atoms, 64 k-points, spin-polarised): from 11 s (bands at 11 k-points) to 33 s (bands at 27 k-points) on 16 vCPUs, summing to 67 s.", "Together these used 43 vCPU-minutes."]}}